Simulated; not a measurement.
{"formula": "CoAs2", "space_group": "P2_1/c", "property": "lattice thermal conductivity", "of": {"temperature_K": 300}, "method": {"name": "the phonons' Boltzmann equation with three-phonon, four-phonon and isotope scattering, and wave-like tunnelling between branches, on forces from r²SCAN", "program": "The DFT code, phono3py 4.13 and FourPhonon 1.3, with our own scripts for the force constants", "known_error": "In our test of r²SCAN near 300 K on 44 crystals that are bonded in three dimensions, it lay typically 13% above single crystals' measured values and 50% above polycrystals', and one in ten was off by a factor of 2."}, "notes": ["The conductivity is a mean over directions, for the perfect lattice as it is at 0 K, whether or not that survives to this temperature.", "The strongest bonds set the cubic forces' share, which says little of a loosely held atom.", "The carriers' medians are weighted by the heat that each mode carries, and that of the free path needn't be the product of the other two. These medians follow whichever modes still carry the heat, so more scattering can raise them.", "Branches are counted from the lowest at each wavevector.", "The phonons' mesh has 729 wavevectors, and a listed mode's share of the heat is that of all its equivalent wavevectors together. The modes nearest Γ also stand for the longer waves that the mesh misses, so their shares, and those of the lowest frequencies, depend on the mesh.", "Tunnelling between branches is in the conductivity, and is left out of the shares of the heat and of the medians.", "The grains' walls are taken to scatter every phonon. The values by axis within one grain have the bulk crystal's tunnelling.", "An element's sites are numbered in the order in which the structure lists them.", "Wavevectors q are in the reciprocal axes of the conventional cell."], "caution": "Some of these results are doubtful; see the notes after them.", "structure": {"cell": {"a": 5.886, "b": 5.847, "c": 5.937, "beta": 115.78}, "sites": [["Co", "4e", 0.2286, 0.0012, 0.2157], ["As", "4e", 0.1571, 0.1344, 0.8259], ["As", "4e", 0.3459, 0.6324, 0.1335]], "relaxed_in": "r²SCAN", "starting_structure": "a measured one from the Crystallography Open Database"}, "values": {"conductivity_W_per_m_K": 28, "conductivity_by_axis_W_per_m_K": {"a": 27, "b": 31, "c": 29}, "principal_conductivities_W_per_m_K": [22, 31, 31], "isotopically_pure_conductivity_W_per_m_K": 28, "conductivity_in_100_nm_grains_W_per_m_K": 15, "conductivity_by_axis_within_one_100_nm_grain_W_per_m_K": {"a": 15, "b": 18, "c": 16}, "frequency_below_which_heat_is_carried_in_100_nm_grains_cm-1": {"50%": 120, "90%": 219}, "percent_of_heat_by_the_lowest_three_branches_in_100_nm_grains": 49, "lattice_thermal_diffusivity_mm2_per_s": 11, "isochoric_heat_capacity_MJ_per_m3_K": 2.45, "heat_carriers": {"median_free_path_nm": 67, "median_speed_km_per_s": 3.0, "median_lifetime_ps": 21, "percent_of_heat_capacity_that_carries_half_the_heat": 2.8}, "frequency_below_which_heat_is_carried_cm-1": {"50%": 94, "90%": 207}, "percent_of_heat_by_frequency_cm-1": {"0 to 25": 4, "25 to 50": 16, "50 to 75": 15, "75 to 100": 18, "100 to 125": 14, "125 to 150": 8, "150 to 175": 6, "175 to 200": 6, "200 to 225": 7, "225 to 250": 3, "over 250": 2}, "percent_of_heat_by_branch": {"1": 25, "2": 20, "3": 20, "4": 4, "5": 4, "6": 2, "7 to 36": 25}, "modes_that_carry_the_most_heat": [{"branch": 3, "at": "q = (1/9, 0, −1/9)", "equivalent_wavevectors": 2, "frequency_cm-1": 44, "speed_km_per_s": 5.9, "lifetime_ps": 120, "percent_of_heat": 1.7}, {"branch": 1, "at": "q = (1/9, 0, 0)", "equivalent_wavevectors": 2, "frequency_cm-1": 20, "speed_km_per_s": 3.0, "lifetime_ps": 330, "percent_of_heat": 1.3}, {"branch": 1, "at": "q = (0, 0, 1/9)", "equivalent_wavevectors": 2, "frequency_cm-1": 21, "speed_km_per_s": 3.4, "lifetime_ps": 240, "percent_of_heat": 1.2}, {"branch": 3, "at": "q = (0, 1/9, 0)", "equivalent_wavevectors": 2, "frequency_cm-1": 42, "speed_km_per_s": 6.6, "lifetime_ps": 66, "percent_of_heat": 1.2}, {"branch": 3, "at": "q = (1/9, 1/9, −1/9)", "equivalent_wavevectors": 4, "frequency_cm-1": 63, "speed_km_per_s": 6.2, "lifetime_ps": 42, "percent_of_heat": 1.2}, {"branch": 3, "at": "q = (1/9, 1/9, 0)", "equivalent_wavevectors": 4, "frequency_cm-1": 57, "speed_km_per_s": 6.0, "lifetime_ps": 43, "percent_of_heat": 1.1}, {"branch": 3, "at": "q = (0, 1/9, 1/9)", "equivalent_wavevectors": 4, "frequency_cm-1": 57, "speed_km_per_s": 6.1, "lifetime_ps": 41, "percent_of_heat": 1.1}, {"branch": 3, "at": "q = (0, 0, 1/9)", "equivalent_wavevectors": 2, "frequency_cm-1": 43, "speed_km_per_s": 6.3, "lifetime_ps": 65, "percent_of_heat": 1.1}], "heat_capacity_weighted_anharmonic_linewidth_percent_of_frequency": 0.28, "cubic_forces_at_classical_thermal_displacements_percent_of_harmonic": 13, "four_phonon_percent_of_heat_carrying_phonons_scattering": 5, "tunnelling_percent_of_conductivity": 1}, "measured": ["The measured thermal conductivity of the lattice is 11.7 W/(m K), at 300 K, on a polycrystal (Goto et al., AIP Advances, 2015).", "Defects scatter too, so a real sample's value tends to lie below a perfect crystal's."], "ground_state": {"method": "r²SCAN", "program": "dft", "energy_above_hull_meV_per_atom": 0, "magnetic_order": "none"}, "notes_on_the_results": {"notes": ["The force constants were fitted to the forces in 118 randomly displaced supercells, without the long-range forces of Born charges, which couldn't be calculated.", "The direction of the lowest principal value lies 24° from the normal to b and c.", "The conductivity would be 7% higher without four-phonon scattering, and 3% lower in the relaxation-time approximation.", "Our own correction for the longest sound waves, which phono3py's mesh samples poorly, gives 9% of the conductivity.", "By the fitted force constants, the lowest optical mode at Γ is 105 cm⁻¹, with 85% of its kinetic energy on As (44% on As2 and 40% on As1) and 15% on Co; and the lowest mode of the waves that double the cell, at q = (1/2, 0, 0), is 65 cm⁻¹, moving the atoms mostly along c, with 75% of its kinetic energy on As (42% on As1 and 33% on As2) and 25% on Co.", "A separate calculation of its harmonic spectrum, by frozen waves, found no imaginary mode at its own wavevectors.", "The remaining notes are on the crystal's structure and ground state.", "In r²SCAN, a gap as narrow as this crystal's is often half the real one, or less."]}, "run_times": {"this_property": ["Drawing of randomly displaced supercells: 2 s on 4 vCPUs (AMD EPYC).", "r²SCAN single point, 122 runs: from 19 s (36 atoms, 36 k-points) to 99 s (60 atoms, 72 k-points) on 16 vCPUs (AMD EPYC), summing to 1.8 h.", "phono3py and FourPhonon, phonon Boltzmann transport with three-phonon scattering and randomly sampled four-phonon processes, after a fit of force constants to given forces (12 atoms, 729 three-phonon q-points): 6.1 min on 16 vCPUs (AMD EPYC).", "Together these used 30 vCPU-hours."]}}